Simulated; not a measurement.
{"formula": "LiOsO3", "space_group": "R3c", "property": "band gap", "method": {"name": "HSE06, without phonons or spin–orbit coupling", "program": "dft", "known_error": "In our one test on a magnet of a 4d or 5d metal HSE06's gap was about 2 eV wider than the measured one, and in 44 magnetic insulators of 3d metals it missed by 0.7 eV on average."}, "notes": ["HSE06's band edges were sought on its k-mesh, at points where the ground state's bands lie at or near their edges, and where its own levels pointed to a narrower gap. So a place that symmetry doesn't fix is usually taken from those bands, and is only rough.", "Spin–orbit coupling, which is left out, may change this gap.", "Coordinates of k are in the reciprocal axes of the conventional cell.", "The remaining notes are on the crystal's structure and ground state.", "The magnetic orders were compared without spin–orbit coupling, which is strong on Os, and can change which is lowest.", "r²SCAN can choose the wrong magnetic order, or give one to a crystal that really has none."], "caution": "Some of these results are doubtful; see the notes after them.", "values": {"band_gap_eV": 1.67, "gap_type": "indirect", "valence_top_at": "near k = (0.35, 0.08, 0.77)", "conduction_bottom_at": "near k = (0.03, 0.22, 0.46)", "least_direct_gap_eV": 2.0, "least_direct_gap_at": "near k = (0.15, 0.18, 0.61)", "band_gap_with_spin_orbit_eV": null}, "structure": {"cell": {"a": 5.043, "c": 13.32}, "sites": [["Li", "6a", 0, 0, 0], ["Os", "6a", 0, 0, 0.2147], ["O", "18b", 0.0393, 0.3379, 0.2949]], "relaxed_in": "r²SCAN", "starting_structure": "a calculated one from the Materials Project"}, "ground_state": {"method": "r²SCAN", "program": "dft", "energy_above_hull_meV_per_atom": 0, "band_gap_eV": 0.54, "band_gap_with_spin_orbit_eV": 0.34, "magnetic_order": "antiferromagnetic"}, "notes_on_the_results": {"notes": ["HSE06 can hold up moments and open a false gap in a compound of a 4d or 5d metal that is really a metal, as many ruthenates and molybdates are.", "HSE06 with spin–orbit coupling isn't set up here for magnets. The change that the coupling makes in r²SCAN would leave a gap of 1.47 eV, but what it does to this partly filled shell there needn't hold in HSE06."]}, "run_times": {"this_property": ["HSE06 single point with band energies (10 atoms, 4×4×4 k-mesh, bands at 8 k-points, spin-polarised): 26 s on 16 vCPUs (AMD EPYC)."]}}